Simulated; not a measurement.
{"fragment": "Sc(cyclo[CCHCHCHCH])", "formula": "ScC5H4", "face": "Al₃Sc(111)", "about": "Part of a network of reactions for the thermal atomic layer deposition of Al3Sc on itself. The slab was cut from the crystal at rev-vdW-DF2's lattice (a = 4.094 Å), and is 7.3 Å thick, with its lowest 50% of atoms held and Al and Sc outermost. In rev-vdW-DF2 it had the lowest surface energy of 9 endings of 5 low-index faces that aren't polar, each in its smallest cell, at chemical potentials midway between those of the film's equilibria with its two neighbouring solids. In rev-vdW-DF2's tests of this slab with Cl, CO and an adatom, a finer k-mesh than the energies' moved an energy of adsorption by up to 0.03 eV (2.3%), a wider cell (where the site was the same) by 0.04 eV (2.8%), and more held layers by 0.11 eV (7.6%), where the percentages are of those energies' mean size.", "method": "Plane-wave PAW DFT. rev-vdW-DF2 made the structures and vibrations, from starts that learned potentials proposed, and r²SCAN+rVV10, optB88-vdW and RPBE are single points on those structures. optB88-vdW is close kin to rev-vdW-DF2, so their agreement shows little, and RPBE has no dispersion, so it binds large fragments too weakly. A star marks what is adsorbed. Each fragment is alone in its cell on a clean face, where a film that grows is crowded and rough. Energies are electronic, with no zero-point energy unless they say so. The slab is Al48Sc16, with its lowest 32 atoms held, in a cell of 1.16 nm² by 25 Å, with a dipole correction. Its k-mesh is 2×2 shifted for structures and 3×3 shifted for energies, which are extrapolated from a Gaussian smearing of 0.2 eV. Each energy had a search for lower electronic states. rev-vdW-DF2's also tested for a magnet, and the other methods have spin only where it found one. Free molecules and solids were relaxed in rev-vdW-DF2 too, in cells and meshes of their own, and each method has one cutoff for them and the slab. Atoms count as bonded within 1.22 times the sum of their covalent radii plus 0.1 Å, and hollows of different stacking aren't told apart. Wavenumbers are with the slab held still, so by the reduced mass the stretch of a bond to one of its atoms is too low, by up to about half where that atom is much the lighter.", "search": "The learned potential PET-MAD relaxed 112 starts, which were made by docking it at random sites. It then tried 96 changes to the lowest. Another learned potential relaxed 144 more starts. DFT relaxed 4 of the proposed structures.", "known_errors": ["Against 9 binding energies of H, O and small molecules on Ru, Rh and Ir, derived from measurements, the mean absolute error was 0.33 eV (29% of the mean size) in rev-vdW-DF2, 0.49 (43%) in r²SCAN+rVV10, 0.33 (29%) in optB88-vdW and 0.29 (25%) in RPBE. In rev-vdW-DF2, all of them were too strong. RPBE's error is mostly that of NH₃ and two alkanes, which it binds too weakly or not at all. In rev-vdW-DF2, 7 differences between them of over 0.2 eV (0.61 on average) were 25% off, and 100% had the right sign. So rev-vdW-DF2 missed our pass mark (0.2 eV and 25%, with differences under 50% off and 85% right in sign). Trends between faces are barely tested. No measured case had a halogen, a precursor or a large ligand, or was on Mo or a compound.", "In all 26 whole reactions that were checked against tabulated enthalpies (of metal halides, carbonyls and RuO₄), all four methods put the way from the gaseous precursor to the film too far uphill, by a mean 1.6 to 1.9 eV a molecule (47% to 57% of the mean size). Their spread doesn't show this error, and how it's shared among the steps is unknown.", "A random 75 early fragments were searched again, about three times as hard and from another seed. In rev-vdW-DF2 that found a state over 0.1 eV lower (3% of a mean formation energy) in 6 of them, by at most 0.8 eV. The larger ones among them had had about 50 to 65 starts on PET-MAD, where later ones have 112."], "formation_energy_eV": {"reaction": "Sc(solid) + 5 CH4(g) → Sc(cyclo[CCHCHCHCH])* + 8 H2(g)", "rev-vdW-DF2": 4.12, "r²SCAN+rVV10": 4.71, "optB88-vdW": 4.1, "RPBE": 5.5, "range": "1.40 eV, 30% of their mean size (0.61 eV without RPBE)", "signs": "agree"}, "in_rev-vdW-DF2": {"bonded": "Sc to 3 Al and 1 Sc; C to 1 Al and 1 Sc; C to 1 Sc; H to 1 Sc", "bonds_to_the_slab_Å": {"Sc1–Al(s)": [2.7, 2.79, 3.09], "Sc1–Sc(s)": [3.37], "C2–Al(s)": [2.15], "C2–Sc(s)": [2.48], "C3–Sc(s)": [2.49], "H4–Sc(s)": [2.23]}, "own_bonds_Å": {"Sc1–C2": 2.49, "Sc1–C3": 2.45, "C2–C3": 1.45, "Sc1–C5": 2.43, "C3–C5": 1.42, "Sc1–C7": 2.44, "C5–C7": 1.42, "Sc1–C9": 2.44, "C2–C9": 1.44, "C7–C9": 1.42}, "bader_charge_e": -0.14, "bader_charges_e": {"Sc1": 1.32, "C2": -0.81, "C3": -0.28, "C5": -0.17, "C7": -0.17, "C9": -0.16}, "work_function_eV": {"clean": 4.43, "with_it": 3.58}, "d_band_centre_of_the_bonded_atoms_when_clean_eV": 1.95, "largest_move_of_a_slab_atom_Å": 0.35, "wavenumbers_cm-1": "77 94 112 175 192 201 294 312 340 573 596 723 757 792 816 832 849 1002 1028 1071 1098 1161 1284 1341 1371 1417 2858 3099 3113 3127", "poses_and_their_eV_above_it_on_the_structures_mesh": [["Sc to 3 Al and 1 Sc; C to 1 Al and 1 Sc; C to 1 Sc; H to 1 Sc", 0.0], ["Sc to 3 Al and 1 Sc; C to 1 Al and 1 Sc; C to 1 Sc; H to 1 Sc", 0.12], ["Sc to 3 Al and 1 Sc; C to 1 Sc", 0.47]], "structure_Å": "Sc1 0.00 0.00 2.05; C2 -2.46 -0.19 1.75; C3 -2.17 1.07 2.39; H4 -2.48 2.08 2.06; C5 -1.59 0.86 3.68; H6 -1.30 1.64 4.38; C7 -1.52 -0.54 3.88; H8 -1.16 -1.04 4.78; C9 -2.03 -1.17 2.72; H10 -2.10 -2.25 2.57; Sc(s) -2.17 1.47 -0.06; Al(s) 0.69 1.64 -0.11; Al(s) 2.18 -0.97 0.08; Al(s) -0.69 -1.02 -0.36; Al(s) -3.67 -0.96 0.15"}, "run_times": ["a search for a fragment's poses with the learned potential PET-MAD (74 atoms): 688 s on 16 vCPUs (AMD EPYC).", "relaxations with a learned potential, and not DFT (74 atoms): 33 s on one shared H100.", "rev-vdW-DF2 relaxation of a slab, 5 runs (64 to 74 atoms): 17 to 261 s each on 16 vCPUs (AMD EPYC, Intel Xeon).", "rev-vdW-DF2 single point on a slab, with a search for lower electronic states, 3 runs (64 to 74 atoms): 14 to 207 s each on 16 vCPUs (AMD EPYC).", "r²SCAN+rVV10 single point on a slab, with a search for lower electronic states, 2 runs (64 to 74 atoms): 59 to 89 s each on 16 vCPUs (AMD EPYC).", "optB88-vdW single point on a slab, with a search for lower electronic states, 2 runs (64 to 74 atoms): 23 to 43 s each on 16 vCPUs (AMD EPYC).", "RPBE single point on a slab, with a search for lower electronic states, 2 runs (64 to 74 atoms): 12 to 28 s each on 16 vCPUs (AMD EPYC).", "rev-vdW-DF2 force constants of an adsorbate by finite differences in the DFT code, 2 runs (74 atoms): 410 to 461 s each on 16 vCPUs (AMD EPYC)."]}